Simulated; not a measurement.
{"formula": "CaAgScS3", "space_group": "P2_1/m", "property": "point defect", "of": {"defect": "Zr on Sc's site"}, "method": {"name": "r²SCAN supercell at one k-point, searched from several starting structures in PBEsol, corrected for its size, and set against HSE06's band edges", "program": "VASP 6.6.1, with our DFT code for the band edges and the permittivity, and pydefect 0.10.1 for the correction"}, "notes": ["Charges from +1 to −1 were calculated, in a supercell of 48 atoms whose images lie 10.0 Å apart. There, at one mean-value k-point, away from Γ, VASP relaxed ten defect structures with PBEsol, and then, with r²SCAN, the best at each charge that the defect held. A relaxation stops, often at its first step in the second functional, once it is predicted to gain under 4 meV more in the first or 8 meV in the second, and that gain is counted. One that runs out of steps may have up to 50 meV left. The size correction (after Kumagai and Oba) uses a static permittivity of 16 to 30 by axis.", "Only the nearest neighbours are listed, so longer bonds may be left out.", "The remaining notes are on the crystal's structure and ground state.", "r²SCAN puts Cu's and Ag's filled d levels too high, so such a compound's gap is typically 0.6 to 1.1 eV too narrow, and can close."], "caution": "Some of these results are doubtful; see the notes after them.", "structure": {"cell": {"a": 7.275, "b": 3.821, "c": 9.247, "beta": 106.5}, "sites": [["Ag", "2e", 0.112, 0.25, 0.0909], ["Ca", "2e", 0.26, 0.25, 0.7899], ["Sc", "2e", 0.6886, 0.25, 0.6536], ["S", "2e", 0.0659, 0.25, 0.3445], ["S", "2e", 0.567, 0.25, 0.3654], ["S", "2e", 0.6905, 0.25, 0.9583]], "relaxed_in": "r²SCAN", "starting_structure": "a calculated one from the Open Quantum Materials Database"}, "values": {"host_band_gap_eV": 1.56, "stable_charges": [1, 0], "transition_levels": [{"charges": "+1/0", "above_valence_band_eV": 1.54, "below_conduction_band_eV": 0.02, "kind": "shallow donor"}], "formation_energy_with_fermi_level_at_valence_band_top_eV": {"+1": -0.29, "0": 1.25}, "formation_energy_with_fermi_level_in_mid_gap_eV": 0.49, "growth_for_these_energies": {"favours_the_defect": "most", "chemical_potentials_from_elements_at_0_K_eV": {"Zr": -4.88, "Sc": -4.96}, "in_equilibrium_with": ["the phases into which the crystal would decompose, in its place", "elemental Ag", "solid AgScS₂ from the Materials Project", "solid AgScZrS₄ from Alexandria"]}}, "ground_state": {"method": "r²SCAN", "program": "our DFT code", "energy_above_hull_meV_per_atom": 80, "magnetic_order": "none"}, "notes_on_the_results": {"notes": ["Aligned by the mean electrostatic potential, HSE06's valence-band top lies 0.38 eV below r²SCAN's, and its conduction-band bottom 0.25 eV above r²SCAN's, whose gap is 0.93 eV with the supercell's settings. Unless it is said below, a deep level stays put while those edges move, so its depth changes by that edge's shift.", "The level (+1/0) is shallow: no deeper state of its electron was found by a search that began in PBEsol, and a hydrogen-like model with a calculated band mass of 0.58 free-electron masses binds it by roughly 0.018 eV.", "At a charge of +1, it has 6 S at 2.57 to 2.66 Å and 2 Ag at 3.04 Å, where Sc had 6 S at 2.56 to 2.81 Å and 2 Ag at 3.06 Å.", "These energies put the crystal 80 meV per atom above its competing phases of other formulas, so it is taken as level with them, which narrows the chemical potentials' range or fixes them.", "Where Zr has a partly filled d or f shell, its levels are less sure, since r²SCAN misplaces such a shell. At a charge of −1 the extra electrons spread widely from each of the search's usual starting structures that settled in PBEsol, whose conduction band lies too low. So four distorted starting structures were relaxed again at a k-point where that band lies 0.39 eV higher. None gave a settled structure with those electrons localised in the gap. A DX centre isn't ruled out.", "With the Fermi level at the valence-band top, the formation energy is 3.25 eV at a charge of −1. By these runs that charge is never stable, and in a larger cell the defect may not keep it.", "With the Fermi level less than 0.29 eV above the valence-band top its energy is below zero, so it would form until it had pushed the Fermi level back. No growth is in equilibrium with so unstable a crystal. Its own atoms' chemical potentials are on average 0.08 eV higher than those that are used, and one element's may be many times that, which would shift the formation energies, but not the levels."], "on_the_method": {"known_error": "Twenty donors' levels were 0.15 eV from measured ones on average, but the seven deeper than 0.1 eV were 0.4 off and the worst 1.4; formation energies were 0.5 eV off for Schottky and Frenkel pairs, nearly all in halides, and a like calculation of neutral oxygen vacancies was 0.8 eV off."}}, "run_times": {"this_property": ["Our DFT code, r²SCAN single point (12 atoms, 36 k-points): 8 s on 4 vCPUs (AMD EPYC).", "Our DFT code, HSE06 single point with band energies (12 atoms, 70 k-points, bands at 2 k-points): 2.1 min on 16 vCPUs (AMD EPYC).", "Our DFT code, r²SCAN single point with band energies (12 atoms, 80 k-points, bands at 4 k-points): 8 s on 4 vCPUs (AMD EPYC).", "Our DFT code, r²SCAN DFPT Γ-point phonons, permittivity and Born charges with their ground state (12 atoms, 96 k-points, further k-points of its own for the field's response): 1.7 min on 16 vCPUs (AMD EPYC).", "pydefect, finite-size charge corrections, 10 runs: 2 to 3 s each on 4 vCPUs (AMD EPYC), summing to 26 s.", "Its runs, timed or not, include those on the perfect crystal, and any on an element, but not those behind its hull of competing phases."]}}